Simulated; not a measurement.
{"formula": "InGaS2", "space_group": "I4/mcm", "property": "Seebeck coefficient against doping and temperature", "of": {"carriers": "holes"}, "method": {"name": "Boltzmann equation at a constant relaxation time, on r²SCAN's bands with spin–orbit coupling", "program": "The DFT code and BoltzTraP2 26.3.1", "known_error": "In our tests on six undoped semimetals at 300 K, it had the wrong sign in four, and missed the measured coefficients by 9 to 177 μV/K. In later tests with the DFT code on ScAs and WSi₂, whose bands overlap by over 1 eV, it had the right signs, and missed their small coefficients by up to 7 μV/K. Our only test on a doped crystal whose bands overlap by over 0.1 eV in r²SCAN was Cu₃SbSe₄, which is really a semiconductor, and there it missed measured coefficients by up to 340 μV/K."}, "notes": ["BoltzTraP2 interpolated the bands from 657 k-points that symmetry leaves distinct, and misses further points near the edges by about 1 meV.", "Each mass is that of one parabolic band with as many holes and the same conductivity or Seebeck coefficient. Those are of the holes alone, and count the undoped crystal's own among them.", "The values without an axis are for grains of all orientations side by side.", "While one sign of carrier conducts, the coefficient depends on how the relaxation time changes with energy, and not on its length. The second set of values has scattering in proportion to the density of states, which in doped crystals missed measurements by more, nearly always falling short, and sometimes had the wrong sign. Among undoped semimetals it had the measured sign in CoSi, NbP, NbAs, TaAs and ScAs, but on r²SCAN's bands not in Fe₂VAl.", "Doping only moves the Fermi level in the static crystal's bands, which is crude at 10²¹ per cm³. Phonon drag and polarons are left out, and whether the crystal can be so doped or so heated isn't calculated."], "caution": "Some of these results are doubtful; see the notes after them.", "structure": {"cell": {"a": 7.892, "c": 5.907}, "sites": [["In", "4c", 0, 0, 0], ["Ga", "4b", 0, 0.5, 0.25], ["S", "8h", 0.156, 0.656, 0]], "relaxed_in": "r²SCAN", "starting_structure": "a calculated one from the Alexandria database"}, "values": {"net_doping_per_cm3": [1e+18, 1e+19, 1e+20, 1e+21], "seebeck_coefficient_microvolt_per_K": {"300 K": [0, 6, 49, 47], "600 K": [1, 9, 70, 84], "900 K": [-1, 5, 61, 108]}, "seebeck_coefficient_with_scattering_by_density_of_states_microvolt_per_K": {"300 K": [-95, -95, -47, 7], "600 K": [-88, -91, -100, 12], "900 K": [-78, -81, -96, -17]}, "seebeck_coefficient_by_axis_microvolt_per_K": {"a": {"300 K": [73, 78, 80, 42], "600 K": [94, 101, 128, 79], "900 K": [98, 104, 143, 109]}, "c": {"300 K": [-35, -32, 13, 52], "600 K": [-40, -35, 23, 89], "900 K": [-42, -38, 10, 107]}}, "conductivity_over_relaxation_time_1e18_per_ohm_m_s": {"300 K": [9.8, 9.8, 12, 65], "600 K": [13, 13, 15, 61], "900 K": [18, 18, 18, 58]}, "conductivity_over_relaxation_time_by_axis_1e18_per_ohm_m_s": {"a": {"300 K": [4.7, 5.1, 9.5, 48], "600 K": [6.0, 6.3, 9.8, 46], "900 K": [7.8, 8.0, 11, 43]}, "c": {"300 K": [20, 19, 17, 98], "600 K": [27, 26, 24, 92], "900 K": [37, 37, 34, 86]}}, "undoped_seebeck_coefficient_microvolt_per_K": {"300 K": -1, "600 K": 0, "900 K": -2}, "undoped_seebeck_coefficient_with_scattering_by_density_of_states_microvolt_per_K": {"300 K": -95, "600 K": -87, "900 K": -78}, "undoped_seebeck_coefficient_by_axis_microvolt_per_K": {"a": {"300 K": 73, "600 K": 93, "900 K": 97}, "c": {"300 K": -35, "600 K": -40, "900 K": -43}}, "undoped_conductivity_over_relaxation_time_1e18_per_ohm_m_s": {"300 K": 9.8, "600 K": 13, "900 K": 18}, "undoped_conductivity_over_relaxation_time_by_axis_1e18_per_ohm_m_s": {"a": {"300 K": 4.7, "600 K": 6.0, "900 K": 7.7}, "c": {"300 K": 20, "600 K": 27, "900 K": 37}}, "undoped_carriers_of_each_sign_per_cm3": {"300 K": 3.5e+19, "600 K": 5e+19, "900 K": 7.2e+19}, "fermi_level_below_the_valence_band_top_eV": {"300 K": [0.04, 0.04, 0.1, 0.3], "600 K": [0.0, 0.01, 0.07, 0.28], "900 K": [-0.03, -0.03, 0.03, 0.26]}, "conductivity_mass_in_electron_masses": {"300 K": [0.46, 0.46, 0.45, 0.43], "600 K": [0.44, 0.44, 0.44, 0.46], "900 K": [0.45, 0.45, 0.46, 0.5]}, "seebeck_mass_in_electron_masses": {"300 K": [0.92, 0.94, 1.1, 1.6], "600 K": [1.2, 1.2, 1.3, 1.5], "900 K": [1.4, 1.4, 1.4, 1.5]}, "highest_power_factor_over_relaxation_time_1e10_W_per_m_K2_s": {"300 K": 14, "600 K": 44, "900 K": 67}, "doping_at_that_power_factor_per_cm3": {"300 K": 7e+20, "600 K": 9e+20, "900 K": 1e+21}, "seebeck_coefficient_at_that_power_factor_microvolt_per_K": {"300 K": 55, "600 K": 90, "900 K": 108}, "with_a_coefficient_of_at_least_100_microvolt_per_K": {"highest_power_factor_over_relaxation_time_1e10_W_per_m_K2_s": {"600 K": 42}, "doping_at_that_power_factor_per_cm3": {"600 K": 6e+20}, "seebeck_coefficient_at_that_power_factor_microvolt_per_K": {"600 K": 100}}, "overlap_of_these_bands_eV": 0.22}, "ground_state": {"method": "r²SCAN", "program": "dft", "energy_above_hull_meV_per_atom": 19, "magnetic_order": "none"}, "notes_on_the_results": {"notes": ["The undoped crystal's own electrons and holes change the coefficient by 10 μV/K or more up to 10²⁰ per cm³ at 300 K, up to 10²⁰ at 600 K and up to 10²⁰ at 900 K, and the second set's often at heavier doping and lower temperature too. Those values, of which some even have their sign reversed, hang on the overlap, and on giving electrons and holes the same relaxation time. r²SCAN can close a real gap. HSE06 gives these bands no gap.", "The bands have an overlap of 0.22 eV, against an overlap of 0.23 eV without spin–orbit coupling. A narrow gap or an overlap can change much with the method, and these results with it.", "Within 0.3 eV of their top, the valence bands have maxima at a point near k = (0, 0, 0.4) (2 valleys) and at the zone-boundary point k = (0.5, 0.5, 0) (2 valleys, 0.12 eV lower). Here k is in the reciprocal axes of the conventional cell. Valleys with a barrier of under 15 meV between them count as one.", "If the real crystal has a gap, even HSE06 may leave it too narrow or closed, since the structure was relaxed without one, which can move the bonds that set it.", "The undoped values hang on the overlap, and the coefficient above all on the assumption that electrons and holes have the same relaxation time.", "The highest power factor is sought among the dopings of 10¹⁷ to 10²¹ per cm³ that give the coefficient the carriers' own sign, and leave the Fermi level within 0.5 eV of the overlap. At 900 K it is still rising at one of those limits. At 300 and 600 K its coefficient is under 100 μV/K in size, so the carriers' own conduction of heat would leave a poor thermoelectric."]}, "run_times": {"this_property": ["r²SCAN+SOC single point with band energies, 4 runs (8 atoms, 7×7×7 k-mesh): from 14 s (bands at 36 k-points) to 32 s (bands at 253 k-points) on 16 vCPUs (AMD EPYC), summing to 98 s.", "BoltzTraP2, band interpolation and Boltzmann transport (8 atoms, 3 bands, 657 irreducible k-points): 13 s on 4 vCPUs (Intel Xeon).", "BoltzTraP2, band interpolation and search for valleys (8 atoms, 3 bands, 657 irreducible k-points): 12 s on 4 vCPUs (Intel Xeon).", "Together these used 28 vCPU-minutes."]}}